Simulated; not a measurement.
{"formula": "Sc8PdAg2", "space_group": "C2/m", "property": "orbital make-up of the electronic states", "method": {"name": "r²SCAN, with Löwdin's projections of the states", "program": "our DFT code", "known_error": "In our tests on 61 crystals, our DFT code and VASP agreed within 0.05 eV on a centre and 1 point on a share nine times in ten, but another choice of orbitals often changes a share by 10 to 60% of itself, and typically moves a centre by 0.1 eV, or by 0.3 for an early metal's d and 0.7 for a metal's p."}, "notes": ["Our DFT code projects the states on free atoms' orbitals, made orthogonal by Löwdin's method, and our own script averages over energy, so counts and shares are approximate.", "A shell's centre is the mean energy of the middle 80% of its filled states, over all its element's atoms, and its marks are the means around their 10% and 90% points. Its count includes its share of the bonds, so a formally empty shell has one too.", "Energies are from the Fermi level, and states are counted down to −12 eV, or −17 for Sc 3d. A shell may have gaps between its marks, so its centre is a mean and needn't be a level. Weight in a distant band can pull a mark far out, and the centre too.", "Densities of states are of both spins, and are converged to about 5%, except beside narrow peaks and in dips. Those at the Fermi level are averaged over about 0.1 eV, so beside a steep edge they take in its tail.", "The rest of the states lies in shells that aren't named, such as most elements' outer s, or in no orbital, as between the atoms. Most metals' empty p shells aren't projected on, so their neighbours' counts and shares take in part of that weight.", "The d shell of Sc is wide enough to take in part of the neighbours' states, so its weight in the filled states and at the Fermi level can be too high."], "caution": "The crystal's structure or ground state is in some doubt; see the notes after the results.", "structure": {"cell": {"a": 16.125, "b": 4.875, "c": 6.452, "beta": 108.73}, "sites": [["Sc", "4i", 0.0927, 0, 0.444], ["Sc", "4i", 0.1634, 0, 0.9649], ["Sc", "4i", 0.3042, 0, 0.7031], ["Sc", "4i", 0.4746, 0, 0.2208], ["Pd", "2a", 0, 0, 0], ["Ag", "4i", 0.3175, 0, 0.2954]], "relaxed_in": "r²SCAN", "starting_structure": "a calculated one from the Alexandria database"}, "values": {"filled_shells": {"Sc 3d": {"electrons_per_atom": 1.9, "centre_eV": -1.25, "lower_mark_eV": -4.0, "upper_mark_eV": -0.3}, "Pd 4d": {"electrons_per_atom": 9.2, "centre_eV": -3.9, "lower_mark_eV": -4.1, "upper_mark_eV": -3.6}, "Ag 4d": {"electrons_per_atom": 9.7, "centre_eV": -5.52, "lower_mark_eV": -5.6, "upper_mark_eV": -5.4}}, "states_at_the_fermi_level_per_eV_per_atom": 0.57, "mean_states_per_eV_per_atom_in_ranges_from_the_fermi_level": {"−1.5 to 0 eV": 0.83, "−0.3 to 0 eV": 0.69, "0 to 0.3 eV": 0.74, "0 to 1.5 eV": 1.44}, "shares_at_the_fermi_level_percent": {"Sc 3d": 77, "Pd 4d": 4, "Ag 4d": 1, "the rest": 17}, "states_at_the_fermi_level_per_eV_per_atom_of_its_element": {"Sc 3d": 0.6, "Pd 4d": 0.23, "Ag 4d": 0.045}}, "ground_state": {"method": "r²SCAN", "program": "our DFT code", "energy_above_hull_meV_per_atom": 58, "magnetic_order": "antiferromagnetic", "kind_of_order_is_decided_in_this_method": false}, "notes_on_the_results": {"notes": ["Within 1.5 eV of the Fermi level the density of states, per eV and atom and averaged over about 0.1 eV, is highest (2.00) at +0.75 eV. Within 1.5 eV of the Fermi level it is lowest (0.43) at the lower end of that range.", "The remaining notes are on the crystal's structure and ground state.", "The magnetic order is undecided, since the lowest states are too close to rank with confidence. DFT often gives a metal weak moments that the real one lacks, so this one's may not be real."]}, "run_times": {"this_property": ["Our DFT code, r²SCAN single point with density of states (22 atoms, 126 k-points, 700-point k-mesh for the density of states, spin-polarised): 9.3 min on 16 vCPUs (AMD EPYC)."]}}